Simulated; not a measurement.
{"formula": "InGaCl4", "space_group": "Pnma", "property": "refractive index and optical absorption", "method": {"name": "r²SCAN+rVV10 by independent particles, moved to HSE06's gap, without excitons, local fields, phonons or spin–orbit coupling", "program": "dft", "known_error": "In our tests on 54 crystals with direct gaps over 1.2 eV, it missed the refractive index measured below the gap by 3% on average, while Abbe numbers were about a quarter too high, and absorption near the edge was often only half the measured."}, "notes": ["The onsets rest on HSE06's gap, which is too narrow in such halides, and leave out excitons, which lower a real edge and so take back part of that error. In our tests on five, that gap lay from 1.5 eV under the measured edge of absorption to 0.3 above it.", "The remaining notes are on the crystal's structure and ground state.", "The gap of a halide in r²SCAN+rVV10 is typically 25 to 35% too narrow, by our tests."], "values": {"refractive_index_at_long_wavelengths": 1.86, "electronic_permittivity": 3.46, "refractive_index_at_589_nm": 1.91, "refractive_index_at_589_nm_by_polarisation": {"along a": 1.93, "along b": 1.89, "along c": 1.91}, "birefringence_at_long_wavelengths": 0.044, "birefringence_at_589_nm": 0.049, "abbe_number": 25, "onset_of_direct_absorption_at_1_per_μm_eV": 4.69, "onset_above_band_gap_eV": 0.22, "onset_of_direct_absorption_at_10_per_μm_eV": 5.05, "direct_absorption_at_589_nm_per_μm": 0, "efficiency_of_an_ideal_solar_cell_0.5_μm_thick_by_direct_absorption_percent": 0.0}, "structure": {"cell": {"a": 10.502, "b": 6.974, "c": 9.312}, "sites": [["In", "4c", 0.2034, 0.25, 0.2271], ["Ga", "4c", 0.066, 0.25, 0.6861], ["Cl", "4c", 0.2443, 0.25, 0.5659], ["Cl", "4c", 0.3984, 0.25, 0.9509], ["Cl", "8d", 0.0653, 0.5015, 0.826]], "relaxed_in": "r²SCAN+rVV10", "starting_structure": "a calculated one from the Materials Cloud three-dimensional crystals database, as copied in the data set Massive Atomic Diversity"}, "ground_state": {"method": "r²SCAN+rVV10", "program": "dft", "energy_above_hull_meV_per_atom": 0, "magnetic_order": "none"}, "notes_on_the_results": {"notes": ["Every transition is moved up by 0.68 eV, which makes the least direct gap 4.50 eV, as in HSE06. The band gap in HSE06 is 4.47 eV, and without phonons nothing is absorbed between the two.", "The transition across r²SCAN+rVV10's least direct gap, at Γ, is forbidden or nearly so: its Kane energy 2|p|²/m is under 0.01 eV. The first transition at that point whose mean Kane energy is 1 eV or more lies 0.67 eV higher.", "Some polarisation reaches 1 per μm at 4.60 eV, and at 5.10 eV all of them do, a spread of 0.50 eV. By axis, it is first reached at 4.60 eV along a, 5.10 eV along b and 4.71 eV along c.", "Up to 11 eV, the mean ε₂, smoothed, has peaks of 4.1 at 5.3 eV, 5.3 at 6.7 eV, 3.5 at 8.4 eV and 3.7 at 9.4 eV."]}, "run_times": {"this_property": ["HSE06 single point with band energies (24 atoms, 12 k-points, bands at 6 k-points): 23 s on 32 vCPUs (AMD EPYC).", "r²SCAN+rVV10 single point with independent-particle optics, 2 runs (24 atoms, 24 k-points): 67 s (1 k-point for the optics, 59 empty bands) and 16 min (121 empty bands) on 4 vCPUs (AMD EPYC).", "Together these used 79 vCPU-minutes."]}}